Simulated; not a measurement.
{"formula": "LaMnZn11", "space_group": "C2/m", "property": "relaxed structure and formation energy", "method": {"name": "r²SCAN", "program": "dft", "known_error": "On magnetic metals in our tests, it missed measured formation enthalpies by 0.08 eV per atom and volumes by 2% on average. Its competing phases and elements may have used any of our builds. Put on one zero, their energies agreed within 0.13 meV per atom in nine of ten, but about one magnetic run in fifty ended in another state."}, "notes": ["A learned potential took the relaxation's first steps, and DFT finished it. No distortion of lower symmetry was looked for, except any that an order of spins or orbitals brings, so the crystal may be unstable against one.", "The hull is built from a list of measured and predicted phases of these elements, in the same method. Most of those were relaxed by a learned potential and then loosely by DFT, which in a few left the potential's cell as it was.", "In our tests the cohesive energies of 22 transition metals missed by 0.4 eV per atom on average, and a compound carries its elements' errors in proportion.", "The states at the Fermi level are averaged over about 0.1 eV.", "A label such as Zn1 counts that element's sites, in the structure's order.", "Our list of phases has no other structure of this formula, so none was compared.", "r²SCAN can give a metal moments that are too large, or that the real one lacks, and can choose the wrong order."], "caution": "Some of these results are doubtful; see the notes after them.", "structure": {"cell": {"a": 5.126, "b": 12.7, "c": 6.845, "beta": 112.08}, "sites": [["La", "2a", 0, 0, 0], ["Mn", "2d", 0, 0.5, 0.5], ["Zn", "2c", 0, 0, 0.5], ["Zn", "4e", 0.25, 0.25, 0], ["Zn", "8j", 0.1137, 0.3854, 0.2273], ["Zn", "8j", 0.1929, 0.1772, 0.3578]], "relaxed_in": "r²SCAN", "before_relaxation": {"source": "a calculated one from the Alexandria database", "space_group": "C2/m", "cell": {"a": 5.233, "b": 12.716, "c": 6.91, "beta": 111.89}, "sites": [["La", "2a", 0, 0, 0], ["Mn", "2d", 0, 0.5, 0.5], ["Zn", "2c", 0, 0, 0.5], ["Zn", "4e", 0.25, 0.25, 0], ["Zn", "8j", 0.1103, 0.3877, 0.2259], ["Zn", "8j", 0.1947, 0.1753, 0.3578]]}}, "values": {"formation_energy_eV_per_atom": -0.207, "energy_above_hull_meV_per_atom": 45, "cohesive_energy_eV_per_atom": 2.0, "band_gap_eV": 0.0, "states_at_fermi_level_per_eV_per_atom": 0.24, "unenhanced_sommerfeld_coefficient_mJ_per_K2_per_mol_of_atoms": 0.56, "density_g_per_cm3": 7.34, "volume_Å3_per_atom": 15.88, "magnetic_order": "antiferromagnetic", "kind_of_order_is_decided_in_this_method": true, "net_moment_μB_per_formula_unit": 0.0, "dimensions_of_bonding": 3, "is_polar": false, "nearest_neighbours_Å": {"Mn–Zn": 2.56, "Zn–Zn": 2.56, "La–Zn": 3.2}, "neighbours": {"La": "18 Zn (4 at 3.20, 8 at 3.28 and 6 at 3.42 Å) and 2 Mn at 3.42 Å", "Mn": "10 Zn (2 at 2.56, 4 at 2.60 and 4 at 2.71 Å) and 2 La at 3.42 Å [icosahedron]", "Zn1": "2 Mn at 2.56 Å, 8 Zn (4 at 2.60 and 4 at 2.78 Å) and 2 La at 3.42 Å [icosahedron]", "Zn2": "10 Zn at 2.56 to 2.80 Å and 2 La at 3.42 Å [icosahedron]", "Zn3": "9 Zn at 2.58 to 2.91 Å, 1 Mn at 2.60 Å and 2 La at 3.28 Å [distorted icosahedron]", "Zn4": "12 Zn at 2.59 to 3.25 Å, 1 Mn at 2.71 Å and 1 La at 3.20 Å"}, "lowest_mixture_of_other_formulas": [{"formula": "LaZn11", "space_group": "I4_1/amd", "share_of_atoms": 0.554, "formation_energy_eV_per_atom": -0.268, "structure_is_from": "the Materials Project"}, {"formula": "La2Zn17", "space_group": "R-3m", "share_of_atoms": 0.292, "formation_energy_eV_per_atom": -0.298, "structure_is_from": "the Materials Project"}, {"formula": "MnZn", "space_group": "Pm-3m", "share_of_atoms": 0.154, "formation_energy_eV_per_atom": -0.111, "structure_is_from": "the Materials Project"}], "energy_above_that_mixture_meV_per_atom": 45}, "notes_on_the_results": {"notes": ["The formation energy is relative to double hcp La, antiferromagnetic δ-Mn (lower in r²SCAN than its usual form) and hcp Zn.", "A non-collinear magnetic order, of which none was calculated, is likely to be lower."]}, "run_times": {"relaxation_and_ground_state": ["The learned potential PET-OMat, first guess at the structure, which DFT may not use (13 atoms): 7 s on 4 vCPUs (Intel Xeon).", "r²SCAN single point (13 atoms, 48 k-points, spin-polarised): 22 s on 4 vCPUs (Intel Xeon).", "r²SCAN single point, 9 runs (spin-polarised): from 12 s (13 atoms, 192 k-points, light settings) to 67 s (26 atoms, 270 k-points) on 16 vCPUs (AMD EPYC), summing to 3.6 min.", "r²SCAN relaxation, 3 runs (spin-polarised): from 33 s (13 atoms, 240 k-points, 5 steps) to 1.9 min (26 atoms, 270 k-points, 4 steps) on 16 vCPUs (AMD EPYC), summing to 3.3 min.", "r²SCAN single point with band energies (26 atoms, 270 k-points, bands at 292 k-points, spin-polarised): 4.0 min on 16 vCPUs (AMD EPYC).", "Together these used 2.9 vCPU-hours."]}}